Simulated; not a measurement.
{"formula": "Ag7Zn2Ga3", "space_group": "P2/m", "property": "optical response and colour of a metal", "method": {"name": "r²SCAN", "program": "dft", "known_error": "In our tests on 21 metals, its reflectance near 633 nm missed the measured one by 4 percentage points in the median, but by 19 to 28 in copper, TiN and AuAl₂, and in an earlier test by 38 in VN."}, "notes": ["The spectrum is that of independent particles, without local fields or spin–orbit coupling. The free electrons' damping isn't calculated, but taken as 0.1 eV. The transitions between bands are smeared by 0.1 eV, and their lifetimes, which would smooth peaks and dips, are left out.", "A reflectance is a flat surface's at normal incidence, and the colour is that of its mirror reflection in daylight. They and ε are means over polarisations. The film is free-standing and has that mean ε, and the sunlight is AM1.5G. The sphere is far smaller than the wavelength, and a value for a range is a mean over photon energy.", "r²SCAN puts the filled d bands of Ag too high, so any transitions from them begin too low, in a true metal by some tenths of an eV.", "The lowest plasmon is taken as the first energy at which ε₁ rises through zero with an ε₂ under 2, or under 5 if that zero is sharp. The strongest peak of energy loss can lie far higher. Over 8 eV ε₁ often grazes zero, so the plasmon can be many eV wide, and another zero could have counted. Its energy hasn't been tested against measurement."], "structure": {"cell": {"a": 5.269, "b": 2.861, "c": 13.498, "beta": 95.13}, "sites": [["Ag", "1a", 0, 0, 0], ["Ag", "2m", 0.29, 0, 0.834], ["Ag", "2n", 0.2179, 0.5, 0.1763], ["Ag", "2n", 0.2464, 0.5, 0.4856], ["Zn", "2n", 0.0886, 0.5, 0.673], ["Ga", "1e", 0.5, 0.5, 0], ["Ga", "2m", 0.4579, 0, 0.3388]], "relaxed_in": "r²SCAN", "starting_structure": "a calculated one from the Alexandria database"}, "values": {"unscreened_plasma_energy_of_free_electrons_eV": 6.51, "least_unscreened_plasma_energy_over_polarisations_eV": 6.19, "polarisation_of_plasmon_and_onset": "none, as they are those of the mean ε", "lowest_plasmon_eV": 9.91, "interband_onset_eV": null, "reflectance_percent": {"450 nm": 75, "550 nm": 78, "633 nm": 81, "650 nm": 82}, "permittivity_at_633_nm": {"ε1": -24, "ε2": 15}, "interband_ε2": {"0.5 eV": 151, "0.75 eV": 76, "1 eV": 49, "1.25 eV": 39, "1.5 eV": 27, "2 eV": 14, "3 eV": 7.2, "5 eV": 3.5}, "plasmonic_quality_−ε1/ε2_at_633_nm": 1.6, "colour_CIELAB": {"L*": 91, "a*": 1, "b*": 3, "C*": 3}, "sunlight_absorbed_by_an_opaque_piece_percent": 19, "daylight_through_a_10_nm_film_percent": 25, "width_of_hyperbolic_range_eV": 0.0, "absorption_of_a_small_sphere_in_water_um2_per_um3": {"400 to 700 nm": 12, "700 to 1350 nm": 2.0}, "mean_interband_ε2_from_800_to_2500_nm": 61}, "ground_state": {"method": "r²SCAN", "program": "dft", "energy_above_hull_meV_per_atom": 92, "magnetic_order": "none"}, "notes_on_the_results": {"notes": ["The free electrons' plasma energy is 6.51 eV (6.9 along b, 6.5 at 12° from c and 6.2 at 17° from a). With the transitions between bands, the lowest plasmon lies at 9.91 eV, where the mean ε₁ rises through zero and ε₂, with the free electrons' part, is 1.6.", "The mean ε₂ of the transitions between bands is already over 1 at 0.3 eV, the lowest energy that is looked at, so no onset is given. A clear window, in which it stays under 1 just above the plasmon, is looked for only where the plasmon lies under 5 eV.", "At 633 nm, by axis, ε is −32 + 10i along b, −24 + 21i at 12° from a and −15 + 13i at 18° from c. Depending on the polarisation, the reflectance runs from 74 to 90%, a contrast of 16 points.", "The absorption of a small sphere of it in water has no strong, clear peak between 0.5 and 5 eV, but rises to 143 μm² per μm³ by 5 eV. The sphere's plasmon needs ε₁ near −3.5 and a small ε₂."]}, "run_times": {"this_property": ["r²SCAN single point with independent-particle optics (12 atoms, 312 k-points, 156-point k-mesh for the optics, 161 bands, k·p interpolation between the k-points): 86 s on 16 vCPUs (Intel Xeon)."]}}